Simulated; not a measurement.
{"formula": "Ti2MoAl2", "space_group": "C2/m", "property": "plasma frequency and Fermi velocity", "method": {"name": "r²SCAN", "program": "The DFT code and BoltzTraP2 26.3.1", "known_error": "In our tests on 28 metals, its plasma frequencies missed the measured ones by 13% in the median and were mostly too high, most of all in the magnets Fe and FeSn, at 1.7 and 2.6 times the measured."}, "notes": ["BoltzTraP2 interpolated the bands from 1953 irreducible k-points. The sums over the Fermi surface are at 300 K, without spin–orbit coupling. The plasma frequency is Drude's, unscreened. All electrons are taken to have one mean free path λ, which isn't calculated. Correlations that make electrons heavier are left out."], "structure": {"cell": {"a": 12.92, "b": 4.425, "c": 2.835, "beta": 101.48}, "sites": [["Ti", "4i", 0.3973, 0, 0.1536], ["Mo", "2a", 0, 0, 0], ["Al", "4i", 0.1937, 0, 0.4929]], "relaxed_in": "r²SCAN", "starting_structure": "a calculated one from the Alexandria database"}, "values": {"plasma_frequency_eV": 3.26, "rms_fermi_velocity_1e5_m_per_s": 3.11, "resistivity_times_mean_free_path_1e-16_ohm_m2": 15.7, "lowest_plasma_frequency_eV": 2.9, "highest_plasma_frequency_eV": 3.72, "resistivity_times_mean_free_path_along_best_axis_1e-16_ohm_m2": 12.1, "resistivity_times_mean_free_path_along_worst_axis_1e-16_ohm_m2": 19.9}, "ground_state": {"method": "r²SCAN", "program": "dft", "energy_above_hull_meV_per_atom": 85, "magnetic_order": "none"}, "notes_on_the_results": {"notes": ["The plasma frequency is 3.72 eV at 12° from c, 3.09 along b and 2.90 at 12° from the normal to the bc plane, with a root mean square of 3.26. On their own k-mesh, these sums have 0.67 states per eV and atom at the Fermi level.", "The resistivity times λ is 12.1 × 10⁻¹⁶ Ω m² at 7° from c, 17.3 along b and 19.9 at 7° from the normal to the bc plane, with a harmonic mean of 15.7."]}, "run_times": {"this_property": ["r²SCAN single point with band energies, 3 runs (5 atoms, 594 k-points): from 12 s (bands at 257 k-points) to 16 s (bands at 320 k-points) on 4 vCPUs (AMD EPYC), summing to 41 s.", "r²SCAN single point with band energies, 2 runs (5 atoms, 594 k-points): 7 s (bands at 754 k-points) and 9 s (bands at 1,953 k-points) on 16 vCPUs (AMD EPYC).", "BoltzTraP2, band interpolation and Boltzmann transport, 3 runs (5 atoms, 4 bands): from 3 s (257 irreducible k-points) to 22 s (1,953 irreducible k-points) on 4 vCPUs (AMD EPYC), summing to 29 s.", "Together these used 8.9 vCPU-minutes."]}}